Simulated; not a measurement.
{"formula": "CsGaSnS4", "space_group": "P2_1/m", "property": "electric field gradients and quadrupole couplings", "method": {"name": "r²SCAN+rVV10", "program": "dft", "known_error": "In our tests on 74 crystals, 83 quadrupole couplings of various elements lay typically 10% from the measured ones, and within 25% four times in five, though small ones can be far off."}, "notes": ["The gradients are for atoms at rest. Vzz is the tensor's principal value of largest size. A coupling is the size of eQVzz/h, for the isotope's tabulated quadrupole moment Q (Stone, IAEA, INDC(NDS)-0833, 2021). A site's number counts its element's sites in the structure's order.", "Spin–orbit coupling is left out, which can move the gradients at and beside Sn. In our tests it moved some heavy elements' by next to nothing, and Bi's in Bi₂Se₃ by over half.", "The remaining notes are on the crystal's structure and ground state.", "The gap in r²SCAN+rVV10 is typically 20 to 30% too narrow, by our tests."], "structure": {"cell": {"a": 6.171, "b": 7.354, "c": 9.329, "beta": 106.49}, "sites": [["Cs", "2e", 0.2299, 0.25, 0.4031], ["Ga", "2e", 0.6624, 0.25, 0.8163], ["Sn", "2e", 0.1723, 0.25, 0.8302], ["S", "2e", 0.8276, 0.25, 0.6233], ["S", "2e", 0.9773, 0.25, 1.0177], ["S", "4f", 0.4173, 0.0103, 0.7939]], "relaxed_in": "r²SCAN+rVV10", "starting_structure": "a calculated one from the Alexandria database"}, "values": {"sites": {"Cs": {"Vzz_1e21_V_per_m2": 3.1, "asymmetry": 0.42, "isotope": "133Cs", "quadrupole_coupling_size_MHz": 0.257, "highest_NQR_line_MHz": 0.054}, "Ga": {"Vzz_1e21_V_per_m2": -2.58, "asymmetry": 0.75, "Vzz_axis": "at 28° to its shortest bond (to S)", "isotope": "69Ga", "quadrupole_coupling_size_MHz": 10.7, "highest_NQR_line_MHz": 5.82}, "Sn": {"Vzz_1e21_V_per_m2": -8.96, "asymmetry": 0.46}, "S1": {"Vzz_1e21_V_per_m2": -10.8, "asymmetry": 0.61, "isotope": "33S", "quadrupole_coupling_size_MHz": 18.2, "highest_NQR_line_MHz": 9.63}, "S2": {"Vzz_1e21_V_per_m2": -16.0, "asymmetry": 0.78, "isotope": "33S", "quadrupole_coupling_size_MHz": 26.8, "highest_NQR_line_MHz": 14.7}, "S3": {"Vzz_1e21_V_per_m2": -13.6, "asymmetry": 0.68, "isotope": "33S", "quadrupole_coupling_size_MHz": 22.8, "highest_NQR_line_MHz": 12.3}}}, "ground_state": {"method": "r²SCAN+rVV10", "program": "dft", "energy_above_hull_meV_per_atom": 71, "magnetic_order": "none"}, "notes_on_the_results": {"notes": ["By Löwdin's projections, Ga's p orbital along the axis of Vzz holds 0.56 electrons, and the two across it 0.56 each on average. These counts move charge from anions to cations, so they compare only between sites with like neighbours, and to about 0.03 electron. In our tests an imbalance of under 0.2 electron followed the gradient poorly."]}, "run_times": {"this_property": ["r²SCAN+rVV10 single point with electric field gradients (14 atoms, 96 k-points): 19 s on 16 vCPUs (Intel Xeon).", "r²SCAN+rVV10 single point (14 atoms, 96 k-points): 17 s on 16 vCPUs (Intel Xeon).", "Together these used 9.6 vCPU-minutes."]}}